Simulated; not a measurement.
{"formula": "La2Rh5Cu2In", "space_group": "P4/mbm", "property": "optical response and colour of a metal", "method": {"name": "r²SCAN", "program": "dft", "known_error": "In our tests on 21 metals, its reflectance near 633 nm missed the measured one by 4 percentage points in the median, but by 19 to 28 in copper, TiN and AuAl₂, and in an earlier test by 38 in VN."}, "notes": ["The spectrum is that of independent particles, without local fields or spin–orbit coupling. The free electrons' damping isn't calculated, but taken as 0.1 eV. The transitions between bands are smeared by 0.1 eV, and their lifetimes, which would smooth peaks and dips, are left out.", "A reflectance is a flat surface's at normal incidence, and the colour is that of its mirror reflection in daylight. They and ε are means over polarisations. The film is free-standing and has that mean ε, and the sunlight is AM1.5G. The sphere is far smaller than the wavelength, and a value for a range is a mean over photon energy.", "r²SCAN puts the filled d bands of Cu too high, so any transitions from them begin too low, in a true metal by some tenths of an eV. r²SCAN misplaces the f levels of La, so the transitions from or to them are unreliable.", "The lowest plasmon is taken as the first energy at which ε₁ rises through zero with an ε₂ under 2, or under 5 if that zero is sharp. The strongest peak of energy loss can lie far higher. Over 8 eV ε₁ often grazes zero, so the plasmon can be many eV wide, and another zero could have counted. Its energy hasn't been tested against measurement."], "structure": {"cell": {"a": 9.485, "c": 3.864}, "sites": [["La", "4g", 0.1777, 0.6777, 0], ["Rh", "2c", 0, 0.5, 0.5], ["Rh", "8j", 0.0685, 0.2105, 0.5], ["Cu", "4g", 0.3811, 0.8811, 0], ["In", "2a", 0, 0, 0]], "relaxed_in": "r²SCAN", "starting_structure": "a calculated one from the Alexandria database"}, "values": {"unscreened_plasma_energy_of_free_electrons_eV": 2.79, "least_unscreened_plasma_energy_over_polarisations_eV": 2.38, "polarisation_of_plasmon_and_onset": "along c", "lowest_plasmon_eV": 10.51, "interband_onset_eV": null, "reflectance_percent": {"450 nm": 48, "550 nm": 51, "633 nm": 56, "650 nm": 57}, "permittivity_at_633_nm": {"ε1": -3.1, "ε2": 19}, "interband_ε2": {"0.5 eV": 72, "0.75 eV": 56, "1 eV": 40, "1.25 eV": 33, "1.5 eV": 28, "2 eV": 18, "3 eV": 14, "5 eV": 9.6}, "plasmonic_quality_−ε1/ε2_at_633_nm": 0.16, "colour_CIELAB": {"L*": 77, "a*": 1, "b*": 4, "C*": 4}, "sunlight_absorbed_by_an_opaque_piece_percent": 42, "daylight_through_a_10_nm_film_percent": 26, "width_of_hyperbolic_range_eV": 0.0, "absorption_of_a_small_sphere_in_water_um2_per_um3": {"400 to 700 nm": 16, "700 to 1350 nm": 4.8}, "mean_interband_ε2_from_800_to_2500_nm": 44}, "ground_state": {"method": "r²SCAN", "program": "dft", "energy_above_hull_meV_per_atom": 66, "magnetic_order": "none"}, "notes_on_the_results": {"notes": ["The free electrons' plasma energy is 2.79 eV (2.4 across c and 3.5 along c). The plasmon is given for light polarised along c, where the crystal conducts best. That polarisation's ε₁ first rises through zero at 3.38 eV, but with an ε₂ of 10 that is too damped to count as a plasmon. The lowest zero that is sharp, or has little loss, is the plasmon at 10.51 eV.", "For light polarised along c, the ε₂ of the transitions between bands is already over 1 at 0.3 eV, the lowest energy that is looked at, so no onset is given. A clear window, in which it stays under 1 just above the plasmon, is looked for only where the plasmon lies under 5 eV.", "At 633 nm, depending on the polarisation, it reflects 53% across c and 62% along c, a contrast of 9 points.", "The absorption of a small sphere of it in water has no strong, clear peak between 0.5 and 5 eV, but rises to 56 μm² per μm³ by 5 eV. The sphere's plasmon needs ε₁ near −3.5 and a small ε₂.", "From 2.09 eV to 3.38 eV, ε₁ is negative for one polarisation and positive for another, and that is the widest of several such stretches. But to count as hyperbolic it has to be larger in size than ε₂ in both, and no such range is 0.05 eV wide. Within that stretch it comes nearest at 2.84 eV, where ε is 3.2 + 15i across c and −2.6 + 12i along c."]}, "run_times": {"this_property": ["r²SCAN single point with independent-particle optics (20 atoms, 192 k-points, 96-point k-mesh for the optics, 363 bands, k·p interpolation between the k-points): 7.4 min on 4 vCPUs (Intel Xeon)."]}}